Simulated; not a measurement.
{"formula": "CaRhBN", "space_group": "P4/nmm", "property": "optical response and colour of a metal", "method": {"name": "r²SCAN", "program": "dft", "known_error": "In our tests on 21 metals, its reflectance near 633 nm missed the measured one by 4 percentage points in the median, but by 19 to 28 in copper, TiN and AuAl₂, and in an earlier test by 38 in VN."}, "notes": ["The spectrum is that of independent particles, without local fields or spin–orbit coupling. The free electrons' damping isn't calculated, but taken as 0.1 eV. The transitions between bands are smeared by 0.1 eV, and their lifetimes, which would smooth peaks and dips, are left out.", "The lowest plasmon is taken as the first energy at which ε₁ rises through zero with an ε₂ under 2, or under 5 if that zero is sharp. The strongest peak of energy loss can lie far higher. Over 8 eV ε₁ often grazes zero, so the plasmon can be many eV wide, and another zero could have counted. Its energy hasn't been tested against measurement."], "structure": {"origin_choice": 2, "cell": {"a": 3.663, "c": 7.731}, "sites": [["Ca", "2c", 0.25, 0.25, 0.3442], ["Rh", "2a", 0.75, 0.25, 0], ["B", "2c", 0.25, 0.25, 0.832], ["N", "2c", 0.25, 0.25, 0.654]], "relaxed_in": "r²SCAN", "starting_structure": "a calculated one from the Alexandria database"}, "values": {"unscreened_plasma_energy_of_free_electrons_eV": 4.82, "least_unscreened_plasma_energy_over_polarisations_eV": 0.52, "polarisation_of_plasmon_and_onset": "across c", "lowest_plasmon_eV": 13.76, "interband_onset_eV": null, "reflectance_percent": {"450 nm": 50, "550 nm": 49, "633 nm": 56, "650 nm": 58}, "permittivity_at_633_nm": {"ε1": 0.7, "ε2": 8.4}, "interband_ε2": {"0.5 eV": 7.8, "0.75 eV": 11, "1 eV": 12, "1.25 eV": 9.2, "1.5 eV": 9.5, "2 eV": 8.0, "3 eV": 5.9, "5 eV": 5.0}, "colour_CIELAB": {"L*": 76, "a*": 1, "b*": 1, "C*": 2}, "sunlight_absorbed_by_an_opaque_piece_percent": 43, "daylight_through_a_10_nm_film_percent": 38, "width_of_hyperbolic_range_eV": 1.13, "absorption_of_a_small_sphere_in_water_um2_per_um3": {"400 to 700 nm": 34, "700 to 1350 nm": 5.3}, "mean_interband_ε2_from_800_to_2500_nm": 10}, "ground_state": {"method": "r²SCAN", "program": "dft", "energy_above_hull_meV_per_atom": 14, "magnetic_order": "none"}, "notes_on_the_results": {"notes": ["A reflectance is a flat surface's at normal incidence, and the colour is that of its mirror reflection in daylight. They and ε are means over polarisations. The film is free-standing, and the sunlight is AM1.5G. The sphere is far smaller than the wavelength, and a value for a range is a mean over photon energy.", "The crystal is so anisotropic that the film is calculated from the whole tensor of ε, and not from its mean. The film's value is the daylight that passes through flat grains which are much wider than the wavelength, averaged over all their orientations, for unpolarised light that falls face on. A single crystal 10 nm thick would pass 35 to 47%, depending on its orientation. A film whose grains are far smaller than its thickness would pass 38%, by Bruggeman's effective medium. We haven't tested either model of the grains against a measured film, and grains of a size between them can give a value outside both.", "The free electrons' plasma energy is 4.82 eV (5.9 across c and 0.5 along c). The plasmon is given for light polarised across c, where the crystal conducts best. That polarisation's ε₁ first rises through zero at 3.36 eV, but with an ε₂ of 2.4 that is too damped to count as a plasmon. With such a loss a zero counts only if its width is under a fifth of its energy, and this one's width is 0.99 eV. The lowest zero that is sharp, or has little loss, is the plasmon at 13.76 eV.", "Up to 8 eV, the mean ε₂ of the transitions between bands has local peaks of 13 at 0.9 eV and 10 at 1.6 eV. For light polarised across c, the ε₂ of the transitions between bands is already over 1 at 0.3 eV, the lowest energy that is looked at, so no onset is given. A clear window, in which it stays under 1 just above the plasmon, is looked for only where the plasmon lies under 5 eV.", "At 633 nm, by axis, ε is −6.9 + 7.1i across c and 16 + 11i along c. Depending on the polarisation, it reflects 63% across c and 42% along c, a contrast of 22 points by the unrounded values.", "Between 0.5 and 5 eV, a small sphere of it in water absorbs with its most prominent peak at 2.96 eV, where its cross-section for each volume is 64 μm² per μm³ and ε is −2.4 + 3.2i for the polarisation that absorbs most. The sphere's plasmon needs ε₁ near −3.5 and a small ε₂.", "From 0.3 eV, the lowest energy that is looked at, to 1.43 eV the crystal is hyperbolic: ε₁ is negative for one polarisation and positive for another, and in both larger in size than ε₂. The loss matters least at 0.40 eV, where ε is −180 + 58i across c and 14 + 1.2i along c. Its upper end is set by the negative ε₁, and just beyond it ε is −12 + 12i across c."]}, "run_times": {"this_property": ["r²SCAN single point with independent-particle optics (8 atoms, 576 k-points, 90 bands, k·p interpolation between the k-points): 59 s on 4 vCPUs (AMD EPYC)."]}}